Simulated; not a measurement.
{"kind": "the pinning of a ferroelectric domain wall by a point defect", "material": "HfO₂", "phase": "the polar orthorhombic phase (Pca2₁), with its long axis a, its polar and spacer layers of oxygen stacked along b, and its polar axis c. Its non-polar parent is taken as the cubic fluorite", "condition": "on its own relaxed lattice", "wall": "180° wall on (010), with the tetragonal pattern reversed and the polar layers in register, which is locally Pbca", "domains": "B is A under the operation (a,b,−c) about a cation's site of the cubic fluorite. The tetragonal pattern is the oxygen columns' alternating shift along a.", "route": "As the wall moves, each oxygen stays within its own tetrahedron of cations. A layer at the wall can shear into the monoclinic phase, which may be lower, and isn't counted as a form of this wall.", "defect": "Si in place of Hf, neutral", "site": "at (0, 0, 0) of the non-polar parent's cell", "method": "Plane-wave PAW DFT at 0 K, with no applied field and no zero-point energy, in our DFT code, whose builds are named with the runs below. The main method is r²SCAN+rVV10, on whose forces the structures were relaxed. The periodic cell has 168 sites and two walls, and is 35 Å long. Its vectors are held at the clean cell's, midway through a step. The defect repeats every 7.3 Å along the wall, one to 53 Å², and every energy is for that area. One wall was put at 4 places, 5.0 Å apart. At each, the defect began on its own site, wherever the switching had carried that, and its diffusion wasn't searched. Deep in a domain the defect lies 11.3 Å or more from either wall. Each time DFT relaxed it, the learned potential PET-MAD then relaxed 11 shaken copies, and DFT tried the lowest other forms that it found, and those from the wall's other places, if any. PET-MAD also relaxed up to 8 starts each time with one nearby oxygen moved by about 1 Å. DFT tried up to three low forms from those, and any like forms from the other places, short of a hop, which lowered none of the structures. A wall's stated distance leaves out any slide or lean of under a fifth of a step. At its lowest place, the host's moves and any empty site count from a clean cell whose wall lies only about there, which can shift them by 0.1 Å or more. A climbing elastic band joins each place to the next. It began on the clean wall's path, and on another too where PET-MAD found a lower one from other orders of the moving rows. The values in r²SCAN, PBEsol, LDA and HSE06 are single points on the main method's structures, stretched to each one's own lattice, which tend to agree better than separate relaxations would. Our DFT code's energies are on a shifted 2×2×1 k-mesh, at a cutoff of 540 eV (510 in HSE06). Its search for lower electronic states was on for each of those points, which were closed shells, without spin.", "numerical_checks": "For 55 cases in AlN, GaN and ZnO, a cell of 1.5 or 2 times the area, with longer columns, changed 54 bindings by 0.012 eV on average (7% of their mean size, and 0.15 eV at most, though some under 0.04 eV rose by half or more), and one by 0.22 eV, or 46% (GaN's N vacancy with a charge of +3, which took another form in the wider cell). But the barrier through the defect, less the clean wall's, fell in 46 of the 47 that have one, on average by about 100% of its mean size, and in nine enough to change its sign. For three defects in PbTiO₃, at 2.25 times the area, those two changes were 27% and 87%. For six at HfO₂'s Pbca wall, at twice the area, they were 7% and 104%, and for a charged vacancy the second changed sign. At another of HfO₂'s (010) walls three bindings fell by 8 to 38%, most for a charged vacancy that had held the wall partway through a step. So barriers, and such bindings, hold only for the cell that is named. Other walls of fluorites, and the niobates, hadn't been compared so. In 16 cases VASP's bindings on the same structures differed by 4% on average. Three times as many shaken copies changed none of 15 defects in AlN, HfO₂ and PbTiO₃ by over 1 meV, but shakes can miss a lower form altogether. Only fluorites can have had such starts, and the method says if they did. ", "series": ["The 180° wall on (010), with the tetragonal pattern reversed and the polar layers in register, which is locally Pbca, moving so that each oxygen stays within its own tetrahedron of cations, in HfO₂, on its own relaxed lattice, with a defect at (0, 0, 0) of the non-polar parent's cell, in a supercell of 168 sites, changing the defect", "The 180° wall on (010), with the tetragonal pattern reversed and the polar layers in register, which is locally Pbca, moving so that each oxygen stays within its own tetrahedron of cations, with Si in place of a cation, neutral, at (0, 0, 0) of the non-polar parent's cell, in a supercell of 168 sites, changing the crystal"], "lab_check": "No measured wall energy, barrier or binding energy was found for HfO₂ or ZrO₂, so these values are unchecked. Of the first twelve 180° walls calculated in Hf₀.₅Zr₀.₅O₂, the main method's lowest is the one that is locally Pbca, which is the one that has been imaged (PMC8814215). That is a weak test, since earlier calculations agree. A preprint's line scans find more La at two of HfO₂'s walls than in the domains (arXiv:2603.15041), and our mark, set beforehand, was that La paired with a vacancy binds by over 0.05 eV at more than half of the walls. It does so at four of the six that were calculated, one of them by only 0.07 eV, and the other two give no binding, since the vacancy hops. That too is weak, as it tests only a sign, and our rule for telling a hop was settled after those runs.", "frame": "The wall lies in the xy plane, with the domain A above it and B below, and a step moves it upwards, so that B grows. From the non-polar parent, A's cations are shifted against its anions towards +x, and B's towards −x, and at a 90° wall both towards +z as well. A row is a line of atoms along x.", "meanings": "The binding energy is how far the lowest of the wall's places lies below the defect deep in the domain that it prefers. It's about zero or negative for a defect that repels the wall. The highest climb is the largest rise from any place to a later one as the wall passes, where steps beyond those calculated are taken to have the clean barrier.", "binding_energy_eV": {"r²SCAN+rVV10": 0.01, "r²SCAN": 0.009, "PBEsol": 0.01, "LDA": 0.011, "HSE06": 0.007}, "energy_deep_in_B_less_that_deep_in_A_eV": {"r²SCAN+rVV10": 0.0, "r²SCAN": 0.0, "PBEsol": 0.0, "LDA": 0.0, "HSE06": 0.001}, "clean_wall's_barrier_eV": {"r²SCAN+rVV10": 2.124, "r²SCAN": 2.063, "PBEsol": 1.937, "LDA": 1.975, "HSE06": 1.934}, "barrier_of_the_step_through_the_defect_upwards_and_downwards_eV": {"r²SCAN+rVV10": [1.869, 1.44], "r²SCAN": [1.736, 1.292], "PBEsol": [1.64, 1.26], "LDA": [1.749, 1.389], "HSE06": [1.613, 1.158]}, "highest_climb_to_pass_the_defect_upwards_and_downwards_eV": {"r²SCAN+rVV10": [2.134, 2.134], "r²SCAN": [2.072, 2.072], "PBEsol": [1.946, 1.947], "LDA": [1.986, 1.986], "HSE06": [1.942, 1.941]}, "agreement": "Every method puts the defect's binding energy to the wall within 0.02 of zero. The methods agree on the sign of the barrier of the step through the defect, as the mean of its two directions, less the clean wall's, and span 26% of the largest value. Every method puts the highest climb to pass the defect, in the harder direction, less the clean wall's barrier within 0.02 of zero.", "as_the_wall_passes": {"states": ["defect deep in A", "wall 8.8 Å below the defect", "top of band 1", "wall 3.7 Å below the defect", "top of band 2", "wall 1.3 Å above the defect", "top of band 3", "wall 6.3 Å above the defect", "defect deep in B"], "energies_eV": {"r²SCAN+rVV10": [0.0, 0.003, 1.96, 0.016, 1.885, 0.446, 2.064, -0.01, 0.0], "r²SCAN": [0.0, 0.003, 1.895, 0.016, 1.751, 0.459, 1.971, -0.009, 0.0], "PBEsol": [0.0, 0.003, 1.778, 0.014, 1.654, 0.394, 1.858, -0.01, 0.0], "LDA": [0.0, 0.003, 1.826, 0.014, 1.764, 0.374, 1.917, -0.011, 0.0], "HSE06": [0.0, 0.003, 1.781, 0.016, 1.628, 0.47, 1.833, -0.007, 0.001]}}, "in_r²SCAN+rVV10": {"clean_wall_energy_mJ_per_m2": -39, "single_domain": {"lattice_Å": {"a": 5.231, "b": 5.018, "c": 5.043}, "change_of_polarisation_as_the_wall_passes_by_Berry_phases_µC_per_cm2": 108.0}, "deep_in_A": {"Si in place of Hf": {"distances_to_the_nearest_counter_ions_Å": [1.68, 1.72, 1.8, 1.81, 1.91, 2.85, 2.9, 3.12], "Bader_charge": 3.27}, "furthest_move_of_a_host_atom": "O, by 0.36 Å"}, "deep_in_B": {"Si in place of Hf": {"distances_to_the_nearest_counter_ions_Å": [1.68, 1.72, 1.8, 1.81, 1.9, 2.86, 2.9, 3.12], "Bader_charge": 3.27}, "furthest_move_of_a_host_atom": "O, by 0.36 Å"}, "at_the_lowest_of_the_wall's_places": {"Si in place of Hf": {"distances_to_the_nearest_counter_ions_Å": [1.68, 1.72, 1.81, 1.81, 1.9, 2.87, 2.89, 3.12], "Bader_charge": 3.27}, "furthest_move_of_a_host_atom": "O, by 0.36 Å"}}, "from_the_last_filled_level_to_the_first_empty_one_on_the_k-mesh_deep_in_A_deep_in_B_and_at_the_lowest_place_eV": {"r²SCAN+rVV10": [4.9, 4.9, 4.94], "HSE06": [6.03, 6.03, 6.08], "with_the_walls_and_no_defect": {"r²SCAN+rVV10": 5.1, "HSE06": 6.25}}, "structure_in_r²SCAN+rVV10": {"about": "The atoms within 3.9 Å of the defect at the lowest of the wall's places, in Å from it.", "atoms": ["Si 0.000 0.000 0.000", "O 1.476 0.366 -0.719", "O -0.847 -0.909 -1.186", "O -0.900 1.467 -0.550", "O 0.600 -1.344 1.051", "O 0.614 1.041 1.465", "O -1.896 1.114 1.849", "O -1.889 -1.710 1.368", "Hf 2.026 2.233 0.354", "O 1.583 -2.266 -1.443", "Hf 1.911 -0.422 2.570", "Hf 2.208 -0.490 -2.434", "Hf -0.337 2.485 -2.329", "Hf -0.307 -2.730 -2.283", "O 0.928 1.113 -3.328", "Hf -2.971 2.098 0.355", "O 1.502 3.027 -1.408", "Hf -0.575 2.536 2.609", "Hf -2.863 -0.424 -2.314", "O -3.652 0.395 -0.660", "O 3.198 0.967 1.676", "Hf -0.574 -2.664 2.602", "O -1.592 0.939 -3.289", "Hf 2.072 -3.133 0.355", "O 3.206 -1.603 1.201", "O -1.152 -3.571 -0.673"]}, "run_times": ["r²SCAN+rVV10 relaxation of the unit cell in our DFT code, with starts or steps proposed by the learned potential PET-MAD, and its Berry phases (12 atoms): 73 s on 8 vCPUs (AMD EPYC).", "r²SCAN+rVV10 relaxations and elastic bands of a clean wall in our DFT code, with starts or steps proposed by the learned potential PET-MAD and a rough term for long-range fields (84 atoms): 2,185 s on 16 vCPUs (AMD EPYC).", "r²SCAN+rVV10 single points in our DFT code, with a search for lower electronic states, 3 runs (84 to 168 atoms): 265 to 2,989 s each on 16 vCPUs (AMD EPYC, Intel Xeon Platinum 8488C).", "r²SCAN+rVV10 relaxations and elastic bands of the clean wall in the defect's cell, in our DFT code, with starts or steps proposed by the learned potential PET-MAD (168 atoms): 2,914 s on 16 vCPUs (AMD EPYC).", "r²SCAN+rVV10 relaxations of the defect with the wall at one place, in our DFT code, with starts or steps proposed by the learned potential PET-MAD, 6 runs (168 atoms): 266 to 762 s each on 16 vCPUs (AMD EPYC, AMD EPYC 9755, Intel Xeon, Intel Xeon 6975P-C).", "r²SCAN+rVV10 relaxations in our DFT code, where the defect's forms at the wall's places differed, from each other's (168 atoms): 2,015 s on 16 vCPUs (Intel Xeon).", "a search by the learned potential PET-MAD for forms of the defect with one anion moved far, and r²SCAN+rVV10 relaxations in our DFT code of any low ones, 6 runs (168 atoms): 50 to 392 s each on 16 vCPUs (AMD EPYC 9755, Intel Xeon, Intel Xeon 6975P-C).", "r²SCAN+rVV10 elastic bands of one step of the wall, in our DFT code, with starts or steps proposed by the learned potential PET-MAD, 3 runs (168 atoms): 3,082 to 4,659 s each on 16 vCPUs (AMD EPYC, Intel Xeon).", "r²SCAN relaxation of the unit cell in our DFT code, with starts or steps proposed by the learned potential PET-MAD, and its Berry phases (12 atoms): 61 s on 8 vCPUs (AMD EPYC).", "r²SCAN single points in our DFT code, with a search for lower electronic states, 2 runs (168 atoms): 803 to 1,840 s each on 16 vCPUs (Intel Xeon).", "PBEsol relaxation of the unit cell in our DFT code, with starts or steps proposed by the learned potential PET-MAD, and its Berry phases (12 atoms): 63 s on 8 vCPUs (AMD EPYC).", "PBEsol single points in our DFT code, with a search for lower electronic states, 2 runs (168 atoms): 190 to 827 s each on 16 vCPUs (Intel Xeon).", "LDA relaxation of the unit cell in our DFT code, with starts or steps proposed by the learned potential PET-MAD, and its Berry phases (12 atoms): 55 s on 8 vCPUs (AMD EPYC).", "LDA single points in our DFT code, with a search for lower electronic states, 2 runs (168 atoms): 209 to 580 s each on 16 vCPUs (AMD EPYC, Intel Xeon).", "HSE06 relaxation of the unit cell in our DFT code, with starts or steps proposed by the learned potential PET-MAD (12 atoms): 63 s on 8 vCPUs (AMD EPYC).", "HSE06 single points in our DFT code, with a search for lower electronic states, 2 runs (168 atoms): 111 to 197 s each on one H100."]}